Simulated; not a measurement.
{"formula": "Pt6Cu5Ga", "space_group": "Immm", "property": "electric field gradients and quadrupole couplings", "method": {"name": "r²SCAN", "program": "dft", "known_error": "These runs use's own PAW data, which differ from the ground state's."}, "notes": ["The gradients are for atoms at rest. Vzz is the tensor's principal value of largest size. A coupling is the size of eQVzz/h, for the isotope's tabulated quadrupole moment Q (Stone, IAEA, INDC(NDS)-0833, 2021). A site's number counts its element's sites in the structure's order.", "Spin–orbit coupling is left out, which can move the gradients at and beside Pt. In our tests it moved some heavy elements' by next to nothing, and Bi's in Bi₂Se₃ by over half."], "caution": "Some of these results are doubtful; see the notes after them.", "structure": {"cell": {"a": 3.955, "b": 6.984, "c": 11.824}, "sites": [["Pt", "4g", 0, 0.2563, 0], ["Pt", "8l", 0, 0.2465, 0.3336], ["Cu", "2b", 0, 0.5, 0.5], ["Cu", "4i", 0, 0, 0.1643], ["Cu", "4j", 0.5, 0, 0.3265], ["Ga", "2c", 0.5, 0.5, 0]], "relaxed_in": "r²SCAN", "starting_structure": "a calculated one from the Alexandria database"}, "values": {"sites": {"Pt1": {"Vzz_1e21_V_per_m2": 10.4, "asymmetry": 0.89, "Vzz_axis": "along b"}, "Pt2": {"Vzz_1e21_V_per_m2": 7.91, "asymmetry": 0.55, "Vzz_axis": "at 34° to its shortest bond (to Cu)"}, "Cu1": {"Vzz_1e21_V_per_m2": null}, "Cu2": {"Vzz_1e21_V_per_m2": null}, "Cu3": {"Vzz_1e21_V_per_m2": -1.03, "asymmetry": 0.78, "isotope": "63Cu", "quadrupole_coupling_size_MHz": 5.5, "highest_NQR_line_MHz": 3.01}, "Ga": {"Vzz_1e21_V_per_m2": -2.91, "asymmetry": 0.06, "isotope": "69Ga", "quadrupole_coupling_size_MHz": 12.0, "highest_NQR_line_MHz": 6.02}}}, "ground_state": {"method": "r²SCAN", "program": "dft", "energy_above_hull_meV_per_atom": 6, "magnetic_order": "none"}, "notes_on_the_results": {"notes": ["In 10²¹ V/m², Vzz comes out as −0.27 (asymmetry 0.56) at Cu1 and +0.07 (asymmetry 0.17) at Cu2. That isn't given as a value, since it changes much with the k-points.", "By Löwdin's projections in the DFT code, Pt1's d orbitals hold 9.13 electrons, and dxy + dx²−y² − (dxz + dyz)/2 − dz² is −0.11, with z along the axis of Vzz; Pt2's d orbitals hold 9.15 electrons, and dxy + dx²−y² − (dxz + dyz)/2 − dz² is −0.09, with z along the axis of Vzz. These counts move charge from anions to cations, so they compare only between sites with like neighbours, and to about 0.03 electron. A positive imbalance makes Vzz more positive, but uneven p orbitals, which aren't counted, often outweigh it.", "The gradient at Pt1 and Pt2 is what is left of large parts that cancel.", "At Cu3 and Ga, a coarser mesh of k-points may change the gradient by up to a quarter, or by 0.04 × 10²¹ V/m² where it is small.", "We haven't compared a gradient at Pt1 and Pt2 with measurement, so the known error doesn't cover it.", "Where the asymmetry is near 1, Vzz's sign and axis say little."]}, "run_times": {"this_property": ["r²SCAN single point with electric field gradients (12 atoms, 1,152 k-points): 3.3 min on 4 vCPUs (Intel Xeon).", "r²SCAN single point with electric field gradients on a coarser k-mesh as a check (12 atoms, 540 k-points): 25 s on 4 vCPUs (Intel Xeon).", "r²SCAN single point (12 atoms, 540 k-points): 61 s on 4 vCPUs (AMD EPYC).", "Together these used 19 vCPU-minutes."]}}